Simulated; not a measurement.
{"formula": "BaFeCr2O8", "space_group": "C2/m", "property": "effective masses", "method": {"name": "r²SCAN+U without spin–orbit coupling or phonons, as the bare bands' conductivity masses, averaged over each edge's carriers at 300 K", "program": "The DFT code and BoltzTraP2 26.3.1"}, "notes": ["A carrier's mass is the harmonic mean over directions.", "The distance to the next band is the least at one k-point, among the states within 0.1 eV of the edge.", "A density-of-states mass is that of one band with both spins which would hold as many carriers.", "The moments are held in their order, which a real crystal may have lost at 300 K. Another order, even of nearly the same energy, can halve or double a heavy mass.", "Values are capped at 50 mₑ. A heavier mass is only rough, and the interpolation's noise can make it far too light.", "These masses can depend strongly on the U, and with the same U two codes differed by a quarter in one of our tests. Real carriers in such a crystal may hop as small polarons, which are left out.", "Coordinates of k are in the reciprocal axes of the conventional cell.", "The remaining notes are on the crystal's structure and ground state.", "In our tests on oxides, the gap in r²SCAN with a U missed measured ones by 0.5 eV on average, and was about as often too wide as too narrow.", "r²SCAN+U can choose the wrong magnetic order, or give one to a crystal that really has none."], "caution": "Some of these results are doubtful; see the notes after them.", "structure": {"cell": {"a": 8.575, "b": 5.506, "c": 7.751, "beta": 95.17}, "sites": [["Ba", "2a", 0, 0, 0], ["Fe", "2c", 0, 0, 0.5], ["Cr", "4i", 0.3758, 0, 0.7149], ["O", "4i", 0.2342, 0, 0.5627], ["O", "4i", 0.3127, 0, 0.9083], ["O", "8j", 0.0163, 0.2515, 0.3033]], "relaxed_in": "r²SCAN+U (U = 2.5 eV on Fe and 1 eV on Cr)", "starting_structure": "a calculated one, made by putting other elements into a structure from the Materials Project or the Crystallography Open Database and relaxing it with the learned potential PET-OMat"}, "values": {"electron_mass_mₑ": 1.7, "electron_masses_by_direction_mₑ": {"along b": 1.1, "at 2° from the normal to the bc plane": 1.9, "at 2° from c": 3.9}, "electron_density_of_states_mass_mₑ": 1.1, "effective_density_of_conduction_states_at_300_K_per_cm3": 3.1e+19, "conduction_bottom_at": "Γ", "distance_to_the_next_conduction_band_of_its_spin_eV": 0.21, "distance_to_the_conduction_bottom_of_the_other_spin_eV": 0.32, "hole_mass_mₑ": 4.3, "hole_masses_by_direction_mₑ": {"along b": 1.7, "at 2° from a": 10, "at 2° from the normal to the ab plane": "over 50"}, "hole_density_of_states_mass_mₑ": 5.7, "effective_density_of_valence_states_at_300_K_per_cm3": 3.4e+20, "valence_top_at": "near k = (0.74, 0, 0.13)", "distance_to_the_next_valence_band_of_its_spin_eV": 2.08, "distance_to_the_valence_top_of_the_other_spin_eV": 1.4}, "ground_state": {"method": "r²SCAN+U", "program": "dft", "energy_above_hull_meV_per_atom": 56, "magnetic_order": "ferromagnetic", "kind_of_order_is_decided_in_this_method": false}, "notes_on_the_results": {"notes": ["Holes, whose edge lies at a point near k = (0.74, 0, 0.13): 1.69 mₑ along b, 10.1 at 2° from a and 200 at 2° from the normal to the ab plane, with a harmonic mean of 4.31. Their density-of-states mass, that of one band with both spins which would hold as many carriers as all their valleys do, is 5.67 mₑ. At the edge's own wavevector, the next band of its spin lies 2.42 eV lower. Among the states within 0.1 eV of the edge, that vertical distance falls to about 2.08 eV. The other spin's edge lies about 1.40 eV lower.", "The gap of these bands, 0.57 eV, is well under HSE06's, 0.98, but HSE06 can overstate the gaps of such compounds, so either may be the nearer.", "The real crystal may be a metal, without these band edges.", "The remaining notes are on the crystal's structure and ground state.", "The magnetic order is undecided, since the lowest states are too close to rank with confidence.", "The gap depends on the order: in r²SCAN+U and on the same k-points, another state, with opposed spins and no net moment, has a gap that is 0.05 eV wider."], "on_the_method": {"known_error": "We have no test on magnets or on bands as narrow as its holes', whose masses depend strongly on the functional and the U, and whose real carriers often hop as small polarons."}}, "run_times": {"this_property": ["r²SCAN+U single point with band energies, 6 runs (12 atoms, 240 k-points, spin-polarised): from 13 s (bands at 1 k-point) to 41 s (bands at 320 k-points) on 16 vCPUs (AMD EPYC), summing to 2.7 min.", "BoltzTraP2, band interpolation and Boltzmann transport (12 atoms, 6 bands, 598 irreducible k-points): 12 s on 4 vCPUs (AMD EPYC).", "Together these used 45 vCPU-minutes."]}}